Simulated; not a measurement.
{"formula": "Ca2BiO2(AsO4)", "space_group": "Cmc2_1", "property": "quasiparticle band gap", "method": {"name": "G₀W₀ from r²SCAN, without phonons or spin–orbit coupling, but for the values that name the coupling", "program": "dft", "known_error": "In our tests on nine simple compounds of Tl, Pb or Bi, G₀W₀ from r²SCAN was 0.3 eV too wide on average with spin–orbit coupling."}, "notes": ["For the gap with spin–orbit coupling, each band edge is moved as the coupling moves it in r²SCAN.", "Excitons absorb light below this gap: by some tens of meV in a covalent semiconductor, by up to several tenths of an eV in an oxide, and by 1 to 4 eV where molecular ions or separate groups, such as NO₂⁻ or VO₄³⁻, hold them.", "The DFT code gives the quasiparticle levels, and our own scripts extrapolate them in plane waves and k-points and interpolate them onto a denser mesh of k-points.", "Coordinates of k are in the reciprocal axes of the conventional cell."], "values": {"band_gap_eV": 5.4, "gap_type": "indirect, but nearly direct", "valence_top_at": "zone-boundary point k = (0, 1, 0)", "conduction_bottom_at": "zone-boundary point k = (0.5, 0.5, 0)", "least_direct_gap_eV": 5.44, "least_direct_gap_at": "zone-boundary point k = (0.5, 0.5, 0)", "numerical_error_eV": 0.08, "quasiparticle_weight_at_valence_top": 0.79, "quasiparticle_weight_at_conduction_bottom": 0.84, "gap_between_the_same_states_in_r²SCAN_eV": 3.8, "gap_between_the_same_states_with_bare_exchange_eV": 11.3, "band_gap_with_spin_orbit_eV": 5.04, "conduction_bottom_with_spin_orbit_at": "near k = (0.6, 0.02, 0)", "least_direct_gap_with_spin_orbit_eV": 5.05}, "structure": {"cell": {"a": 8.872, "b": 11.927, "c": 5.553}, "sites": [["Ca", "8b", 0.1973, 0.1061, 0], ["Bi", "4a", 0, 0.4099, 0.0096], ["As", "4a", 0, 0.1821, 0.4561], ["O", "4a", 0, 0.0522, 0.3276], ["O", "4a", 0, 0.1823, 0.7599], ["O", "8b", 0.1523, 0.4977, 0.7498], ["O", "8b", 0.1566, 0.2447, 0.344]], "relaxed_in": "r²SCAN", "starting_structure": "a measured one from the Crystallography Open Database"}, "ground_state": {"method": "r²SCAN", "program": "dft", "energy_above_hull_meV_per_atom": 0, "band_gap_eV": 3.8, "band_gap_with_spin_orbit_eV": 3.45, "magnetic_order": "none"}, "notes_on_the_results": {"notes": ["Other k-points, in another valley or along a flat band, lie so near an edge in energy that whether the gap is direct is too close to tell. Taken at face value, the valence band is 0.02 eV lower at a point near k = (0.6, 0.2, 0) than at the zone-boundary point k = (0, 1, 0), and the conduction band is 0.03 eV higher at a point near k = (0.67, 0, 0) than at the zone-boundary point k = (0.5, 0.5, 0).", "On 27 k-points, with the screening and the empty bands cut off at 100 eV, G₀W₀'s gap is an unconverged 5.01 eV. Extrapolating the mesh, from 12 and 27 points, changes that by 0.00 eV. Extrapolating the basis, by runs with harder PAW files and cutoffs of up to 260 eV on a coarser mesh, and by a remainder that is fitted to higher cutoffs in small cells, changes it by +0.39 eV. The numerical error is about ±0.08 eV, mostly from the basis."]}, "run_times": {"this_property": ["G₀W₀@r²SCAN quasiparticle energies with their ground state, 4 runs (20 atoms): from 13 s (2 k-points, 753 bands, 100 eV screening cutoff) to 66 s (12 k-points, 753 bands, 100 eV screening cutoff) on 4 vCPUs (AMD EPYC), summing to 2.9 min.", "G₀W₀@r²SCAN quasiparticle energies with their ground state, 2 runs (20 atoms): 37 s (3×3×3 k-mesh, 753 bands, 100 eV screening cutoff) and 55 s (2 k-points, 2,891 bands, 260 eV screening cutoff) on 16 vCPUs.", "r²SCAN single point with band energies, 2 runs (20 atoms, 36 k-points): 12 s (bands at 1 k-point) and 21 s (bands at 9 k-points) on 4 vCPUs (Intel Xeon 6975P-C).", "r²SCAN+SOC single point with band energies (20 atoms, 36 k-points, with a search for the band edges over many further k-points): 36 s on 16 vCPUs (AMD EPYC).", "Together these used 48 vCPU-minutes."]}}